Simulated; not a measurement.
{"formula": "NbVPd4", "space_group": "C2/m", "property": "magnetocrystalline anisotropy and orbital moments", "method": {"name": "r²SCAN with spin–orbit coupling, in the projected form, by second variation, summed by tetrahedra", "program": "dft", "known_error": "On 20 ferromagnetic metals in our tests, given their measured structures and orders, it had the measured easy direction for 16 and the anisotropy constant within a factor of two for 10, but another order can reverse its sign. r²SCAN has no unique form for spins that can tilt. On 60 random magnets with small cells, in the DFT code but with smearing, older PAW data and coarser k-meshes, the spin–orbit part in its multicollinear form, which we trust less, differed from the projected form's by a median of 21%, and had the other sign for 6. In the projected form, second variation came within 10% of self-consistent runs for 56 of the 58 of those that had both."}, "notes": ["The anisotropy is for 0 K, and includes the dipolar energy. We haven't tested the orbital moments against measurements.", "An element's sites are numbered as they come in the structure.", "The remaining notes are on the crystal's structure and ground state.", "r²SCAN can give a metal moments that are too large, or that the real one lacks, and can choose the wrong order."], "structure": {"cell": {"a": 4.731, "b": 8.39, "c": 4.724, "beta": 105.27}, "sites": [["Nb", "2a", 0, 0, 0], ["V", "2d", 0, 0.5, 0.5], ["Pd", "4g", 0, 0.3373, 0], ["Pd", "4h", 0, 0.1639, 0.5]], "relaxed_in": "r²SCAN", "starting_structure": "a calculated one from the Alexandria database"}, "values": {"anisotropy_constant_MJ_per_m3": 0.18, "anisotropy_energy_meV_per_magnetic_atom": 0.1, "easy_axis": "[0.63 0 1]", "hard_axis": "[1 0 −0.45]", "direction_is_clear_of_the_k_point_error": true, "orbital_moments_μB": {"spins along [0.63 0 1]": {"V": -0.006, "Pd1": 0.003, "Pd2": 0.002}, "spins along b": {"V": 0.006, "Pd1": 0.003, "Pd2": 0.003}}}, "ground_state": {"method": "r²SCAN", "program": "dft", "energy_above_hull_meV_per_atom": 14, "magnetic_order": "antiferromagnetic"}, "notes_on_the_results": {"notes": ["In the calculated order, spins are parallel out to 4.73 Å, and opposed in all of the V–V pairs at 4.82 Å and in none at 5.74 Å. The real crystal's pattern can be another.", "Spin–orbit coupling is added to the collinear state by second variation. In r²SCAN the spin moments within atomic spheres are Nb ±0.03, V ±1.59, Pd2 ±0.05 μB.", "The easiest direction is [0.63 0 1]. Spins along b cost 0.102 meV per magnetic atom more, and along [1 0 −0.45], the hardest, 0.127. The barrier between the first two is K = 0.182 MJ/m³, to within about 0.018 from the k-points and how they are summed.", "In meV per magnetic atom, the energy along b less that along [0.63 0 1] is made of +0.082 from spin–orbit coupling in second variation with smearing, +0.010 from removing the smearing and +0.010 from the dipolar fields between the atoms (without a sample's shape). Half the change in each element's spin–orbit energy is Nb +0.030, V +0.051, Pd −0.001. That splits what two elements cause together equally between them, and would add up to the first part if second order were exact.", "Orbital moments are means over a site's atoms, projected on orthogonalised (Löwdin) atomic orbitals, in second variation, and positive where parallel to the atom's spin.", "The dipolar part is summed over the spin density of the run without spin–orbit coupling. It leaves out each atom's field on itself, taking an atom to be all the points that lie nearest to it.", "In its projected form, r²SCAN sees the spin density only along the direction that is being tested, so a tilt of the spins away from that direction has no exchange field.", "The finest k-mesh has 2,048 points. The directions' energies are summed on it by tetrahedra, which have no smearing but converge more slowly with the k-mesh. The density, the spin and orbital moments and the elements' shares have a Gaussian smearing of 0.1 eV. The PAW data and the cutoff, of 429 eV, are the defaults of the DFT code."]}, "run_times": {"this_property": ["r²SCAN single point (12 atoms, 256 k-points, spin-polarised): 17 s on 8 vCPUs (Intel Xeon).", "NumPy and SciPy, dipolar sum over the spin density: 3 s on 8 vCPUs (Intel Xeon).", "r²SCAN single point with force-theorem magnetic anisotropy, continued from the converged state (12 atoms, 256 k-points, 2,048-point k-mesh for the non-self-consistent bands, spin-polarised): 6.0 min on 8 vCPUs (Intel Xeon).", "Together these used 51 vCPU-minutes."]}}